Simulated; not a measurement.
{"formula": "SiC", "space_group": "R3m", "property": "point defect", "of": {"defect": "B on C's site", "site": ["C", "3a", 0, 0, 0.0278]}, "method": {"name": "HSE06 supercell at one k-point, with the atoms held where r²SCAN left them after a search in PBEsol, and corrected for its size", "program": "VASP 6.6.1, with our DFT code for the band gap and the permittivities, and pydefect 0.10.1 for the correction", "known_error": "Only two deep acceptors' levels were checked, which were 0.06 and 0.13 eV deeper than measured."}, "notes": ["Charges from +1 to −1 were calculated, in a supercell of 162 atoms whose images lie 9.2 Å apart. There, at one mean-value k-point, away from Γ, VASP relaxed ten defect structures with PBEsol, and then, with r²SCAN, the best at each charge that the defect held. A relaxation stops, often at its first step in the second functional, once it is predicted to gain under 4 meV more in the first or 8 meV in the second, and that gain is counted. One that runs out of steps may have up to 50 meV left. The size correction (after Kumagai and Oba) uses a static permittivity of 9.8 to 10.3 by axis. Of three sites it is on the one that is lowest at a charge of −1, by 0.04 and 0.09 eV in PBEsol. Its other charges were started only there, and on another site its levels may differ. Of the nine sites that C has, only three were calculated.", "Only the nearest neighbours are listed, so longer bonds may be left out.", "The remaining notes are on the crystal's structure and ground state.", "The gap in r²SCAN is typically 20 to 30% too narrow, by our tests."], "caution": "Some of these results are doubtful; see the notes after them.", "values": {"host_band_gap_eV": 2.92, "stable_charges": [1, 0, -1], "transition_levels": [{"charges": "+1/0", "above_valence_band_eV": 0.06, "below_conduction_band_eV": 2.86}, {"charges": "0/-1", "above_valence_band_eV": 0.88, "below_conduction_band_eV": 2.04}]}, "measured": ["Measured on SiC (4H, P63mc): defect level above the valence band 285 meV, or 0.285 eV (for B, 300 K, acceptor).", "Measured on SiC (6H, P63mc): defect level above the valence band 0.27 eV (for B, acceptor).", "Measured on SiC (6H, P63mc): defect level above the valence band 698 meV (for B, acceptor, hexagonal-like site, photoluminescence).", "Measured on SiC (phase not stated): defect level above the valence band 300 meV (for B, shallow boron acceptor).", "Measured on SiC (4H, P63mc): defect level above the valence band 300 meV (for B, acceptor, shallowest level).", "Measured on SiC (6H, P63mc): defect level above the valence band 0.73 eV (for B, deep boron acceptor, optical ionisation energy)."], "structure": {"cell": {"a": 3.078, "c": 68.004}, "sites": [["Si", "3a", 0, 0, 0], ["Si", "3a", 0, 0, 0.0741], ["Si", "3a", 0, 0, 0.1482], ["Si", "3a", 0, 0, 0.2223], ["Si", "3a", 0, 0, 0.2963], ["Si", "3a", 0, 0, 0.4445], ["Si", "3a", 0, 0, 0.5926], ["Si", "3a", 0, 0, 0.7037], ["Si", "3a", 0, 0, 0.8519], ["C", "3a", 0, 0, 0.0278], ["C", "3a", 0, 0, 0.1019], ["C", "3a", 0, 0, 0.1759], ["C", "3a", 0, 0, 0.25], ["C", "3a", 0, 0, 0.3241], ["C", "3a", 0, 0, 0.4723], ["C", "3a", 0, 0, 0.6205], ["C", "3a", 0, 0, 0.7316], ["C", "3a", 0, 0, 0.8797]], "relaxed_in": "r²SCAN", "starting_structure": "a measured one from the Crystallography Open Database"}, "ground_state": {"method": "r²SCAN", "program": "our DFT code", "energy_above_hull_meV_per_atom": 0, "magnetic_order": "none"}, "notes_on_the_results": {"notes": ["VASP then ran HSE06 on four of the defect's structures and on the perfect cell, with the atoms held. Those are the states that were stable in r²SCAN or might become so, and the hybrid hasn't tested any other charge. The valence-band top is the perfect cell's highest level, moved by r²SCAN's step from its k-point to the true top, and the gap of 2.9 eV is HSE06's by our DFT code.", "As the Fermi level rises through the gap, the defect's charge goes from +1 to 0, then −1. (+1/0) lies 0.06 eV above the valence-band top and 2.86 eV below the conduction-band bottom. (0/−1) lies 0.88 eV above the valence-band top and 2.04 eV below the conduction-band bottom.", "Counting from the valence-band top, the study from r²SCAN's energies, in the same gap, has (+1/0) at 0.38 eV; (0/−1) at 1.04 eV.", "At a charge of −1, it has 4 Si at 1.90 Å, where C had 4 Si at 1.89 Å. At a charge of 0, with one unpaired electron and 31% of the atoms' spin on one B, it has 4 Si at 1.93 to 2.00 Å, where C had 4 Si at 1.89 Å. At a charge of +1, it has 4 Si at 1.93 to 2.05 Å, where C had 4 Si at 1.89 Å.", "At a charge of +1, HSE06 leaves a force of 0.9 eV/Å, net of any in the perfect cell, on an atom, so that state might gain up to some tenths of an eV by relaxing.", "The level (+1/0) lies so near the valence-band top that the charge +1 may not be stable. HSE06 often makes so wide a gap too narrow, by a few tenths of an eV or, in the widest, by over 2 eV, so levels may lie further from one edge or both than is given, and one just inside the true gap may be missed."]}, "run_times": {"this_property": ["Our DFT code, r²SCAN single point (18 atoms, 64 k-points): 4 s on 4 vCPUs (Intel Xeon 6975P-C).", "Our DFT code, HSE06 single point with band energies (18 atoms, 64 k-points, bands at 2 k-points): 58 s on 16 vCPUs (Intel Xeon).", "Our DFT code, r²SCAN single point with band energies (18 atoms, 100 k-points, bands at 4 k-points): 8 s on 4 vCPUs (AMD EPYC).", "Our DFT code, r²SCAN DFPT Γ-point phonons, permittivity and Born charges with their ground state (18 atoms, 64 k-points, further k-points of its own for the field's response): 91 s on 4 vCPUs (Intel Xeon 6975P-C).", "pydefect, finite-size charge corrections, 17 runs: 2 to 5 s each on 4 vCPUs, summing to 60 s.", "Its runs, timed or not, include those on the perfect crystal, and the semilocal search for the defect's structures."]}}